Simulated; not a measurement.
{"formula": "Ra2ScO3F", "space_group": "I4mm", "property": "orbital make-up of the electronic states", "method": {"name": "r²SCAN, with Löwdin's projections of the states", "program": "our DFT code", "known_error": "In our tests on 61 crystals, our DFT code and VASP agreed within 0.05 eV on a centre and 1 point on a share nine times in ten, but another choice of orbitals often changes a share by 10 to 60% of itself, and typically moves a centre by 0.1 eV, or by 0.3 for an early metal's d and 0.7 for a metal's p."}, "notes": ["Our DFT code projects the states on free atoms' orbitals, made orthogonal by Löwdin's method, and our own script averages over energy, so counts and shares are approximate.", "A shell's centre is the mean energy of the middle 80% of its filled states, over all its element's atoms, and its marks are the means around their 10% and 90% points. Its count includes its share of the bonds, so a formally empty shell has one too.", "What a shell has below the lowest energy that is counted, as in the 2s bands of N, O and F, is left out, so its count can be short.", "Energies are from the valence-band top, and states are counted down to −12 eV. A shell may have gaps between its marks, so its centre is a mean and needn't be a level. Weight in a distant band can pull a mark far out, and the centre too.", "The shares of the highest filled and the lowest empty state are means over any states that are degenerate with them. Those within 0.3 eV can differ, since a flatter band nearby can outweigh that state.", "The rest of the states lies in shells that aren't named, such as most elements' outer s, or in no orbital, as between the atoms. Most metals' empty p shells aren't projected on, so their neighbours' counts and shares take in part of that weight.", "The empty d shell of Ra is projected on for the shares, and not for the counts.", "The d shells of Ra and Sc are wide enough to take in part of the neighbours' states, so their weight in the filled states can be too high.", "The values leave out spin–orbit coupling.", "The remaining notes are on the crystal's structure and ground state.", "Nearly all the compounds of Ra from which the hull is built are copies of like elements' compounds, so a missing competing phase is likelier than usual.", "The gap in r²SCAN is typically 20 to 30% too narrow, by our tests."], "structure": {"cell": {"a": 4.2, "c": 14.019}, "sites": [["Ra", "2a", 0, 0, 0], ["Ra", "2a", 0, 0, 0.2754], ["Sc", "2a", 0, 0, 0.6268], ["O", "2a", 0, 0, 0.4834], ["O", "4b", 0, 0.5, 0.1454], ["F", "2a", 0, 0, 0.8005]], "relaxed_in": "r²SCAN", "starting_structure": "a calculated one, made by putting other elements into a structure from the Materials Project or the Crystallography Open Database, with its cell estimated from like compounds, by learned potentials and a fit to DFT's volumes"}, "values": {"filled_shells": {"Sc 3d": {"electrons_per_atom": 1.3, "centre_eV": -1.77, "lower_mark_eV": -4.8, "upper_mark_eV": -0.8}, "O 2p": {"electrons_per_atom": 5.2, "centre_eV": -1.19, "lower_mark_eV": -2.3, "upper_mark_eV": -0.3}, "F 2p": {"electrons_per_atom": 5.8, "centre_eV": -4.18, "lower_mark_eV": -4.6, "upper_mark_eV": -3.7}}, "shares_within_0.3_eV_of_the_valence_band_top_percent": {"O 2p": 91, "Ra 6d": 2, "Sc 3d": 2, "the rest": 4}, "shares_within_0.3_eV_of_the_conduction_band_bottom_percent": {"Ra 6d": 62, "O 2p": 2, "Sc 3d": 1, "the rest": 35}, "shares_of_the_highest_filled_state_percent": {"O 2p": 96, "Ra 6d": 3, "the rest": 1}, "shares_of_the_lowest_empty_state_percent": {"Ra 6d": 91, "the rest": 9}}, "ground_state": {"method": "r²SCAN", "program": "our DFT code", "energy_above_hull_meV_per_atom": 0, "magnetic_order": "none"}, "run_times": {"this_property": ["Our DFT code, r²SCAN single point with density of states, 2 runs (7 atoms, 6×6×6 k-mesh, 14×14×14 k-mesh for the density of states): 13 to 14 s each on 16 vCPUs (AMD EPYC).", "Of these, the runs added for the analysis of the shells (methods run: r²SCAN) used 3.7 vCPU-minutes.", "Of these, the runs added for the analysis of the band edges (methods run: r²SCAN) used 3.5 vCPU-minutes.", "A calculation may also rest on runs that weren't added for it."]}}